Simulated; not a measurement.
{"formula": "KNaBeH4", "space_group": "P6_3", "property": "band gap", "method": {"name": "HSE06, without phonons or spin–orbit coupling, but for the values that name the coupling", "program": "dft", "known_error": "In our tests on crystals other than halides to which it gave 4 to 6 eV, HSE06 missed 14 measured band gaps by 0.4 eV on average, nearly always too narrow, and 28 edges of absorption by as much, either way."}, "notes": ["HSE06's band edges were sought on its k-mesh, at points where the ground state's bands lie at or near their edges, and where its own levels pointed to a narrower gap. So a place that symmetry doesn't fix is usually taken from those bands, and is only rough.", "Coordinates of k are in the reciprocal axes of the conventional cell."], "values": {"band_gap_eV": 5.66, "gap_type": "indirect", "valence_top_at": "Γ", "conduction_bottom_at": "M", "least_direct_gap_eV": 5.86, "least_direct_gap_at": "near k = (0.38, 0, 0)", "band_gap_with_spin_orbit_eV": 5.66}, "structure": {"cell": {"a": 5.089, "c": 8.713}, "sites": [["K", "2a", 0, 0, 0], ["Na", "2b", "1/3", "2/3", 0.2241], ["Be", "2b", "1/3", "2/3", 0.8045], ["H", "2b", "1/3", "2/3", 0.9718], ["H", "6c", 0.1185, 0.7511, 0.7514]], "relaxed_in": "r²SCAN", "starting_structure": "a calculated one, made by putting other elements into a structure from the Materials Project or the Crystallography Open Database and relaxing it with the learned potential PET-OMat"}, "ground_state": {"method": "r²SCAN", "program": "dft", "energy_above_hull_meV_per_atom": 29, "band_gap_eV": 4.91, "magnetic_order": "none"}, "notes_on_the_results": {"notes": ["Spin–orbit coupling doesn't change the gap in r²SCAN on this structure, and so is taken not to change HSE06's."]}, "run_times": {"this_property": ["HSE06 single point with band energies (14 atoms, 48 k-points, bands at 5 k-points): 12 s on 16 vCPUs (Intel Xeon).", "r²SCAN+SOC single point with band energies (14 atoms, 75 k-points, with a search for the band edges over many further k-points): 9 s on 16 vCPUs (Intel Xeon).", "Together these used 5.6 vCPU-minutes.", "Of these, the runs added for a study of the band edges with spin–orbit coupling (methods run: r²SCAN+SOC) used 2.4 vCPU-minutes.", "A calculation may also rest on runs that weren't added for it."]}}